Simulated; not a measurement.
{"formula": "CaZrPt", "space_group": "P4/nmm", "property": "electric field gradients and quadrupole couplings", "method": {"name": "r²SCAN", "program": "dft", "known_error": "These runs use's own PAW data, which differ from the ground state's."}, "notes": ["The gradients are for atoms at rest. Vzz is the tensor's principal value of largest size. A coupling is the size of eQVzz/h, for the isotope's tabulated quadrupole moment Q (Stone, IAEA, INDC(NDS)-0833, 2021).", "Spin–orbit coupling is left out, which can move the gradients at and beside Pt. In our tests it moved some heavy elements' by next to nothing, and Bi's in Bi₂Se₃ by over half.", "We haven't compared a gradient at Pt with measurement, so the known error doesn't cover it."], "caution": "Some of these results are doubtful; see the notes after them.", "structure": {"origin_choice": 2, "cell": {"a": 4.694, "c": 6.978}, "sites": [["Ca", "2c", 0.25, 0.25, 0.3753], ["Zr", "2a", 0.75, 0.25, 0], ["Pt", "2c", 0.25, 0.25, 0.813]], "relaxed_in": "r²SCAN", "starting_structure": "a calculated one from the Alexandria database"}, "values": {"sites": {"Ca": {"Vzz_1e21_V_per_m2": -1.86, "asymmetry": 0.0, "isotope": "43Ca", "quadrupole_coupling_size_MHz": 1.84, "highest_NQR_line_MHz": 0.393}, "Zr": {"Vzz_1e21_V_per_m2": 5.18, "asymmetry": 0.0, "isotope": "91Zr", "quadrupole_coupling_size_MHz": 22.0, "highest_NQR_line_MHz": 6.61}, "Pt": {"Vzz_1e21_V_per_m2": -16.7, "asymmetry": 0.0, "Vzz_axis": "along c"}}}, "ground_state": {"method": "r²SCAN", "program": "dft", "energy_above_hull_meV_per_atom": 17, "magnetic_order": "none"}, "notes_on_the_results": {"notes": ["By Löwdin's projections in the DFT code, Pt's d orbitals hold 8.91 electrons, and dxy + dx²−y² − (dxz + dyz)/2 − dz² is −0.10, with z along the axis of Vzz. These counts move charge from anions to cations, so they compare only between sites with like neighbours, and to about 0.03 electron. A positive imbalance makes Vzz more positive, but uneven p orbitals, which aren't counted, often outweigh it.", "The gradient at Pt is what is left of large parts that cancel.", "At Ca and Zr, a coarser mesh of k-points may change the gradient by up to a quarter, or by 0.04 × 10²¹ V/m² where it is small."]}, "run_times": {"this_property": ["r²SCAN single point with electric field gradients (6 atoms, 2,592 k-points): 2.0 min on 4 vCPUs (Intel Xeon).", "r²SCAN single point with electric field gradients on a coarser k-mesh as a check (6 atoms, 1,210 k-points): 30 s on 4 vCPUs (Intel Xeon).", "r²SCAN single point (6 atoms, 576 k-points): 13 s on 4 vCPUs (AMD EPYC).", "Together these used 11 vCPU-minutes."]}}